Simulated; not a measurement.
{"formula": "NaY2IrO6", "space_group": "P2_1/c", "property": "relaxed structure and formation energy", "method": {"name": "r²SCAN", "program": "our DFT code", "known_error": "On oxides and halides in our tests, it missed measured formation enthalpies by 0.07 eV per atom and volumes by 1% on average. Its competing phases and elements may have used any of our builds. Put on one zero, their energies agreed within 0.13 meV per atom in nine of ten, but about one magnetic run in fifty ended in another state."}, "notes": ["A learned potential took the relaxation's first steps, and DFT finished it. No distortion of lower symmetry was looked for, except any that an order of spins or orbitals brings, so the crystal may be unstable against one.", "The values with spin–orbit coupling rest on a further run, with no atom moved and the spins started along c. All the others leave it out. In our tests on six compounds, our DFT code and VASP differed by 0.01 eV per atom on average in the coupling's effect on the formation energy.", "The hull is built from a list of measured and predicted phases of these elements, in the same method. Most of those were relaxed by a learned potential and then loosely by DFT, which in a few left the potential's cell as it was.", "In our tests the cohesive energies of 22 transition metals missed by 0.4 eV per atom on average, and a compound carries its elements' errors in proportion.", "A label such as O1 counts that element's sites, in the structure's order.", "The formation energy is relative to bcc Na, hcp Y (ferromagnetic in r²SCAN, unlike the real metal; the moments lower that metal by about 40 meV per Y atom), fcc Ir and O₂ molecules.", "Our list of phases has no other structure of this formula, so none was compared.", "Its gap is called direct or indirect in the zone of the magnetic cell, which is twice as large as the crystal's primitive cell and folds its bands.", "The magnetic orders were compared without spin–orbit coupling, which is strong on Ir, and can change which is lowest.", "r²SCAN can choose the wrong magnetic order, or give one to a crystal that really has none."], "caution": "Some of these results are doubtful; see the notes after them.", "values": {"formation_energy_eV_per_atom": -2.516, "energy_above_hull_meV_per_atom": 38, "cohesive_energy_eV_per_atom": 5.86, "band_gap_eV": 0.34, "gap_is_direct": true, "least_direct_gap_eV": 0.34, "density_g_per_cm3": 6.67, "volume_Å3_per_atom": 12.17, "magnetic_order": "antiferromagnetic", "kind_of_order_is_decided_in_this_method": true, "net_moment_μB_per_formula_unit": 0.0, "formation_energy_with_spin_orbit_eV_per_atom": -2.532, "band_gap_with_spin_orbit_eV": 0.34, "dimensions_of_bonding": 3, "is_polar": false, "nearest_neighbours_Å": {"Ir–O": 1.93, "Na–O": 2.2, "Y–O": 2.22}, "neighbours": {"Na": "6 O (2 at 2.20, 2 at 2.28 and 2 at 2.31 Å) [NaO₆ octahedron, angles 83 to 97°]", "Y": "8 O (7 at 2.22 to 2.63 and 1 at 2.99 Å) [1 more O at 3.42 Å]", "Ir": "6 O (2 at 1.93, 2 at 1.98 and 2 at 1.99 Å) [IrO₆ octahedron]", "O1": "1 Ir at 1.98 Å, 1 Na at 2.20 Å and 3 Y (1 at 2.26, 1 at 2.58 and 1 at 2.63 Å)", "O2": "1 Ir at 1.93 Å, 3 Y (1 at 2.31, 1 at 2.49 and 1 at 2.99 Å) and 1 Na at 2.31 Å", "O3": "1 Ir at 1.99 Å, 2 Y at 2.22 and 2.26 Å and 1 Na at 2.28 Å"}, "shortest_distances_of_other_pairs_Å": {"Na–Y": 3.09, "Y–Ir": 3.2, "Y–Y": 3.78, "Na–Ir": 3.92}, "lowest_mixture_of_other_formulas": [{"formula": "Na4Y2Ir3O12", "space_group": "P-62m", "share_of_atoms": 0.525, "formation_energy_eV_per_atom": -1.918, "structure_is_from": "the Materials Project"}, {"formula": "Y6IrO12", "space_group": "R-3", "share_of_atoms": 0.475, "formation_energy_eV_per_atom": -3.258, "structure_is_from": "Alexandria"}], "energy_above_that_mixture_meV_per_atom": 38}, "structure": {"cell": {"a": 5.381, "b": 5.77, "c": 9.314, "beta": 122.67}, "sites": [["Na", "2a", 0, 0, 0], ["Y", "4e", 0.2171, 0.0748, 0.7397], ["Ir", "2d", 0.5, 0, 0.5], ["O", "4e", 0.1391, 0.1738, 0.4419], ["O", "4e", 0.2659, 0.7198, 0.4208], ["O", "4e", 0.4043, 0.0666, 0.2655]], "relaxed_in": "r²SCAN", "before_relaxation": {"source": "a guess, made by putting other elements into another crystal's structure, and relaxing or resizing it with learned potentials", "space_group": "P2_1/c", "cell": {"a": 5.387, "b": 5.779, "c": 9.405, "beta": 123.28}, "sites": [["Na", "2a", 0, 0, 0], ["Y", "4e", 0.2175, 0.076, 0.7451], ["Ir", "2d", 0.5, 0, 0.5], ["O", "4e", 0.1393, 0.1752, 0.4382], ["O", "4e", 0.259, 0.7156, 0.4196], ["O", "4e", 0.4112, 0.0634, 0.27]]}}, "notes_on_the_results": {"notes": ["Through its 6 O, Na shares faces with 2 Y, edges with 4 Y, and corners with 2 Y and 6 Ir. Through its 8 O, Y shares faces with 1 Na and 1 Ir, edges with 2 Na, 4 Y and 2 Ir, and corners with 1 Na, 6 Y and 1 Ir. Through its 6 O, Ir shares faces with 2 Y, edges with 4 Y, and corners with 6 Na and 2 Y.", "The relaxed crystal is itself among the listed phases, one built by analogy with a form of NaPr₂IrO₆.", "Spin–orbit coupling changes the gap by at most a third, and on average narrows the direct gaps by under a third of the least one, so the bands are taken not to be inverted by it. Its band edges weren't searched for again with spin–orbit coupling, so its gap with that may be too wide.", "Without a U, the gap in r²SCAN of a compound with moments on an open d shell can be several times too narrow.", "By the formula's charges, its Ir has four 5d electrons, and in an octahedron spin–orbit coupling usually leaves such an ion with no moment (J = 0). So the real crystal may well have no moments on Ir, and no order of them. In our tests K₂OsBr₆ and Ba₂YIrO₆ kept their moments even with the coupling, though both are really non-magnetic (Warzanowski et al., doi:10.1103/PhysRevB.108.125120, 2023; and Hammerath et al., arXiv:1707.06027, 2017)."]}, "run_times": {"relaxation_and_ground_state": ["The learned potential PET-MAD, first guess at the structure, which DFT may not use (20 atoms): 12 s on 4 vCPUs (AMD EPYC).", "Our DFT code, r²SCAN single point, 2 runs (20 atoms): 24 s (90 k-points, light settings) and 32 s (36 k-points, spin-polarised) on 4 vCPUs (Intel Xeon).", "Our DFT code, r²SCAN single point, 16 runs (spin-polarised): from 6 s (20 atoms, 100 k-points, light settings) to 69 s (40 atoms, 48 k-points, light settings) on 16 vCPUs, summing to 7.0 min.", "Our DFT code, r²SCAN relaxation (20 atoms, 160 k-points, spin-polarised, 10 steps): 65 s on 16 vCPUs (Intel Xeon).", "Our DFT code, r²SCAN single point with band energies, 4 runs (40 atoms, spin-polarised): from 28 s (80 k-points, bands at 37 k-points) to 2.5 min (80 k-points, bands at 109 k-points) on 16 vCPUs, summing to 4.2 min.", "Our DFT code, r²SCAN+SOC single point with band energies (40 atoms, 32 k-points, bands at 17 k-points): 40 s on 16 vCPUs (AMD EPYC).", "Together these used 3.5 vCPU-hours."]}}